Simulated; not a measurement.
{"formula": "Ca12Al14O33", "space_group": "I-4", "property": "an insulator's quasiparticle gap, as photoemission measures it", "method": {"name": "G₀W₀, starting from the crystal as relaxed in r²SCAN", "program": "dft", "settings": {"start": "PBE"}, "as_run": ["G₀W₀ from PBE, by the DFT code, on the structure that r²SCAN relaxed in the DFT code, with the screening's full dependence on frequency and without spin–orbit coupling or phonons."], "by_quantity": ["band gap, least direct gap: G₀W₀ from PBE"], "in_general": "One step of many-body perturbation theory corrects a starting functional's band edges for screened exchange and correlation. Excitons, phonons and spin–orbit coupling, which usually lower absorption edges, are left out. Started from r²SCAN it averaged 0.1 eV above 24 simple solids' measured gaps, and started from HSE06 0.3, scattering by 0.2. From r²SCAN, shallow filled d levels left gaps too narrow, by 1.4 eV in CuCl and 0.5 in ZnO, probably partly because our basis is incomplete. The DFT code calculates the quasiparticle levels. Our own scripts extrapolate them in plane waves and k-points, interpolate the corrections onto the crystal's denser bands, and for heavy atoms may estimate spin–orbit coupling from its effect in r²SCAN.", "caveats": ["One step of GW depends on its start. From PBE it usually leaves gaps too narrow, most with shallow filled d levels, or where it more than doubles PBE's gap.", "The real crystal has an extra oxide ion in a sixth of its cages, at random. This is an ordered model of it."]}, "notes": ["G₀W₀ from PBE, by the DFT code, on the structure that r²SCAN relaxed in the DFT code, with the screening's full dependence on frequency and without spin–orbit coupling or phonons."], "caution": "Some of these results are doubtful; see the notes after them.", "structure": {"cell": {"a": 12.002, "c": 11.903}, "sites": [["Ca", "4e", 0, 0, 0.3213], ["Ca", "4f", 0, 0.5, 0.5144], ["Ca", "8g", 0.1113, 0.2468, 0.1227], ["Ca", "8g", 0.1352, 0.7543, 0.6232], ["Al", "2a", 0, 0, 0], ["Al", "2c", 0, 0.5, 0.25], ["Al", "8g", 0.0165, 0.7692, 0.8567], ["Al", "8g", 0.0181, 0.7304, 0.3925], ["Al", "8g", 0.1259, 0.2504, 0.6256], ["O", "2b", 0, 0, 0.5], ["O", "8g", 0.0353, 0.192, 0.7232], ["O", "8g", 0.0373, 0.308, 0.5249], ["O", "8g", 0.058, 0.5972, 0.3411], ["O", "8g", 0.0594, 0.8932, 0.9207], ["O", "8g", 0.0675, 0.3181, 0.9364], ["O", "8g", 0.0691, 0.1938, 0.3068], ["O", "8g", 0.1473, 0.7114, 0.816], ["O", "8g", 0.1534, 0.7797, 0.4273]], "relaxed_in": "r²SCAN", "starting_structure": "a calculated one from the Alexandria database"}, "values": {"band_gap_by_G₀W₀_from_PBE_in_eV": 3.88, "least_direct_gap_by_G₀W₀_from_PBE_in_eV": 3.88, "excess_of_the_least_direct_gap_over_the_band_gap_by_G₀W₀_from_PBE_in_eV": 0}, "notes_on_the_results": {"notes": ["Band gap by G₀W₀: 3.88 eV, direct, at Γ. Other k-points, in another valley or along a flat band, lie so near an edge in energy that whether the gap is direct is too close to tell. Taken at face value, the valence band is about as high at the zone-boundary point k = (0.5, 0, 0.5) as at Γ. Here k is in the reciprocal axes of the conventional cell.", "In PBE, G₀W₀'s two edge states lie 2.03 eV apart. With bare exact exchange in place of PBE's exchange and correlation they would lie 10.6 eV apart, so screening takes back 6.8 eV. The quasiparticles' weights Z are 0.73 at the top and 0.86 at the bottom.", "Convergence: 8 k-points, with the screening and the empty bands cut off at 100 eV, give an unconverged 3.46 eV. Extrapolating the mesh, from 4 and 8 points, changes that by −0.01 eV. Extrapolating the basis, by runs with harder PAW files and cutoffs of up to 260 eV on a coarser mesh, and by a remainder that is fitted to higher cutoffs in small cells, changes it by +0.44 eV. The numerical error is about ±0.08 eV, mostly from the basis."], "on_the_method": {"caveats": ["The numerical error is about ±0.08 eV, mostly from the basis."], "uncertainty_of_the_calculation": {"band gap": "0.08 eV"}}}, "run_times": {"this_calculation": ["G₀W₀@PBE quasiparticle energies with their ground state, 3 runs (59 atoms): from 76 s (1 k-point, 2,127 bands, 100 eV screening cutoff) to 22 min (4 k-points, 2,127 bands, 100 eV screening cutoff) on 16 vCPUs, summing to 26 min.", "G₀W₀@PBE quasiparticle energies with their ground state, 3 runs (59 atoms): from 10 min (1 k-point, 4,362 bands, 165 eV screening cutoff) to 61 min (1 k-point, 8,397 bands, 260 eV screening cutoff) on 60 vCPUs, summing to 86 min.", "Together these used 93 vCPU-hours."]}}